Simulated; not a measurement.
{"formula": "Sc4SnSiC2", "space_group": "P-6m2", "property": "electric field gradients and quadrupole couplings", "method": {"name": "r²SCAN", "program": "dft", "known_error": "In our tests on 74 crystals, 83 quadrupole couplings of various elements lay typically 10% from the measured ones, and within 25% four times in five, though small ones can be far off."}, "notes": ["The gradients are for atoms at rest. Vzz is the tensor's principal value of largest size. A coupling is the size of eQVzz/h, for the isotope's tabulated quadrupole moment Q (Stone, IAEA, INDC(NDS)-0833, 2021). A site's number counts its element's sites in the structure's order.", "Spin–orbit coupling is left out, which can move the gradients at and beside Sn. In our tests it moved some heavy elements' by next to nothing, and Bi's in Bi₂Se₃ by over half."], "caution": "Some of these results are doubtful; see the notes after them.", "values": {"sites": {"Sc1": {"Vzz_1e21_V_per_m2": -0.02}, "Sc2": {"Vzz_1e21_V_per_m2": 1.8, "asymmetry": 0.0, "Vzz_axis": "along c", "isotope": "45Sc", "quadrupole_coupling_size_MHz": 9.6, "highest_NQR_line_MHz": 2.06}, "Sn": {"Vzz_1e21_V_per_m2": -38.6, "asymmetry": 0.0}, "Si": {"Vzz_1e21_V_per_m2": -10.1, "asymmetry": 0.0}, "C": {"Vzz_1e21_V_per_m2": 0.49, "asymmetry": 0.0}}}, "structure": {"cell": {"a": 3.342, "c": 14.327}, "sites": [["Sc", "2g", 0, 0, 0.3484], ["Sc", "2h", "1/3", "2/3", 0.1776], ["Sn", "1a", 0, 0, 0], ["Si", "1d", "1/3", "2/3", 0.5], ["C", "2i", "2/3", "1/3", 0.2598]], "relaxed_in": "r²SCAN", "starting_structure": "a calculated one from the Open Quantum Materials Database"}, "ground_state": {"method": "r²SCAN", "program": "dft", "energy_above_hull_meV_per_atom": 76, "magnetic_order": "none"}, "notes_on_the_results": {"notes": ["At Sc1, a coarser mesh of k-points changes the gradient by 33%.", "At Sn, Si and C, a coarser mesh of k-points may change the gradient by up to a quarter, or by 0.04 × 10²¹ V/m² where it is small.", "At Sc1 the asymmetry comes out as 0.00, with Vzz along c, and 45Sc's coupling and highest NQR line as 0.092 and 0.02 MHz. Only Vzz is given as a value, and it shows only that the gradient is near zero, since in a metal so small a one may be mostly the k-mesh's noise."]}, "run_times": {"this_property": ["r²SCAN single point with electric field gradients (8 atoms, 3,456 k-points): 13 s on 16 vCPUs (AMD EPYC).", "r²SCAN single point with electric field gradients (8 atoms, 1,805 k-points): 34 s on 4 vCPUs (Intel Xeon).", "Together these used 5.7 vCPU-minutes."]}}